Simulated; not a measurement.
{"material": "amorphous SiO₂/largely crystalline HfO₂ with an oxide layer of 75% B and 25% Zr", "family": "dipole layers between amorphous silica and largely crystalline hafnia", "design": {"dopant": "B", "codopant": "Zr", "share": 25}, "added_cations_1e14_per_cm2": {"B": 5.44, "Zr": 1.81}, "method": "Learned potentials made this structure. NEP89 quenched the two films, and PET-MAD relaxed them, and then, with every mass set to 25 u, melted the middle of the stack at 5000 K, held it at 3200 K for 4.5 ps, cooled it to 1400 K in 9 ps and then to 100 K, and relaxed it. r²SCAN at 500 eV (PAW, Γ point, dipole correction) then relaxed it for up to 12 steps, towards 0.12 eV/Å. Atoms tagged 0 stayed where the potentials put them, and those tagged 2 moved as one body. The undoped stacks' and crystalline oxides' values were calculated beforehand in the DFT code, with the same PAW files. A threshold shift is the vacuum step of a blank, which is the same stack with a layer of HfO₂, less this stack's.", "check_against_measurements": "This method missed its check: for six elements, differences between mean shifts were 0.32 V off, where 0.25 was allowed and predicting no change gives 0.44. That supports a large change's direction, and not its size. The other quantities are unchecked. No measured shift was compared for B. No measured shift was compared for Zr.", "limits": "There is no silicon channel, gate metal or fixed charge, and the layer was put at the interface by hand. The potentials have no explicit long-range electrostatics. PET-MAD's energies favour large dipoles more than r²SCAN's do, so it probably exaggerates differences between layers. The slab's free faces can set its gap. The melt's height is fixed by an assumed volume for each oxide, which the added thickness mostly repeats.", "note": "This is one small glass. Its step scatters from glass to glass by 0.6 to 1.2 V, depending on the layer, so only the mean of many is a prediction. A state's shares are as the DFT code divides it among the atoms, and another division would give other shares.", "zero_of_the_shifts": "The blank only adds HfO₂ to HfO₂, which should shift nothing, yet its vacuum step lies 0.26 ± 0.05 V from that of the stack with no layer, for an unknown cause. So the zero of these shifts is unsure by about that much, and those from the blank were mostly more negative than the measured ones. This layer's mean shift is negative from the blank and positive from the stack with no layer, so the calculation doesn't show which way it moves a threshold.", "threshold_shift_of_all_cells_V": {"mean": -0.006, "standard_error": 0.083, "cells": 126, "mean_from_the_stack_with_no_layer": 0.252}, "r2SCAN": {"vacuum_step_hafnia_less_silica_eV": -1.901, "slab_gap_eV": 3.965, "highest_filled_state_shares": {"O": 0.95, "Si": 0.01, "Hf": 0.01, "B": 0.02, "Zr": 0.02}, "lowest_empty_state_shares": {"O": 0.4, "Si": 0.0, "Hf": 0.6, "B": 0.0, "Zr": 0.0}, "threshold_shift_V": 0.039, "largest_force_left_eV_per_angstrom": 0.973, "dopants": {"B": {"effective_coordination_number": 2.97, "oxygen_bond_angstrom": 1.371, "share_of_its_oxygens_on_Si": 0.31, "share_of_its_oxygens_on_Hf": 0.44}, "Zr": {"effective_coordination_number": 5.02, "oxygen_bond_angstrom": 2.071, "share_of_its_oxygens_on_Si": 0.2, "share_of_its_oxygens_on_Hf": 0.6}}, "Si_O_Si_bridges": 44, "oxygens_on_one_Si": 8, "O_O_bonds": 0}, "structure_from_the_learned_potentials": {"cell_angstrom": [10.5, 10.5, 29.0], "elements": "O O O O Si O Si O O O O O Si O O Si Si Si O Si Si O O O Si O Si O O Si O O O Si O O O O O Si Si O O Si O O O O O Si Si O O O O O O Si Si O Si O O O Si Si O O Si O O Si O Hf Hf O O O O O O O O O O O O Hf O O Hf Hf O O O Hf Hf O O Hf O Hf Hf O Hf Hf Hf Hf O O Hf O Hf O O O O O O O O O O Hf O O O O Hf Hf Hf Hf O O O O Hf O Hf O O Hf O O O B B O Zr O O O O O O B O B O O Zr O B O B", "tags": "010011110010000101000110111100010010000011101100100010111111000110101101212112222211122112221222111211121121112222121111211121222112122222212111111111111111111111111", "positions_angstrom": [[7.958, 3.794, 7.777], [6.111, 8.445, 10.131], [5.118, 6.359, 5.477], [9.864, 5.05, 6.226], [2.972, 9.518, 9.836], [0.692, 3.136, 9.82], [4.532, 4.428, 10.208], [7.952, 8.643, 12.398], [9.252, 0.925, 7.928], [0.346, 1.408, 5.795], [6.408, 6.585, 11.942], [6.62, 9.999, 7.791], [1.799, 3.466, 8.739], [5.679, 4.941, 7.566], [5.818, 0.955, 5.618], [3.86, 9.197, 12.659], [1.825, 1.175, 6.473], [6.68, 7.803, 12.969], [1.164, 7.209, 6.684], [4.845, 2.131, 6.168], [5.746, 4.946, 5.933], [5.968, 3.687, 9.813], [7.723, 0.478, 13.41], [1.703, 10.051, 6.478], [0.401, 3.457, 11.345], [3.132, 6.335, 14.018], [10.303, 5.742, 11.898], [9.523, 4.342, 11.46], [5.318, 7.782, 7.806], [0.31, 5.913, 7.258], [3.46, 8.271, 6.132], [4.13, 4.26, 11.743], [8.858, 8.914, 8.957], [5.643, 9.071, 8.74], [7.022, 6.996, 14.312], [2.117, 8.838, 8.557], [7.311, 4.863, 5.468], [4.976, 3.59, 5.416], [1.847, 2.175, 7.761], [2.095, 8.552, 6.958], [9.069, 7.327, 9.484], [2.919, 2.371, 13.8], [8.096, 0.234, 10.659], [9.296, 1.217, 6.299], [3.73, 0.317, 12.746], [3.276, 3.855, 9.316], [4.357, 10.012, 9.058], [9.771, 6.56, 8.283], [7.656, 6.539, 9.637], [6.4, 3.652, 8.25], [5.002, 7.804, 6.206], [8.697, 2.614, 5.722], [9.996, 6.956, 10.846], [8.28, 0.032, 5.749], [10.474, 0.42, 9.833], [10.132, 10.17, 12.252], [4.916, 6.0, 9.924], [9.038, 0.01, 9.287], [8.47, 10.174, 12.197], [3.486, 8.646, 11.143], [6.719, 10.214, 6.153], [3.318, 1.574, 5.895], [5.481, 2.404, 7.678], [1.293, 4.766, 11.916], [0.64, 0.531, 11.272], [8.514, 4.124, 6.28], [2.125, 0.126, 10.706], [6.064, 8.851, 5.529], [7.874, 0.703, 15.055], [10.236, 6.119, 13.456], [1.253, 4.799, 7.99], [6.23, 6.827, 10.362], [6.297, 2.4, 21.76], [9.012, 9.533, 19.433], [7.762, 2.398, 23.152], [5.36, 8.728, 13.074], [4.536, 1.758, 17.791], [1.044, 5.9, 21.763], [1.044, 9.405, 21.76], [1.047, 2.403, 21.77], [9.02, 9.413, 21.562], [3.808, 7.654, 23.519], [8.056, 4.004, 18.779], [6.813, 0.296, 16.217], [4.746, 6.044, 17.96], [6.614, 4.146, 23.582], [3.771, 9.414, 21.563], [1.067, 0.768, 18.018], [6.762, 7.94, 16.426], [3.806, 4.152, 23.529], [5.184, 7.648, 22.053], [7.767, 5.897, 23.151], [7.373, 6.379, 18.842], [1.369, 7.653, 23.572], [9.022, 2.401, 21.57], [5.178, 0.65, 22.052], [3.673, 2.352, 19.466], [4.726, 9.355, 17.967], [2.545, 7.714, 15.92], [10.428, 0.653, 22.054], [5.008, 0.703, 19.974], [6.283, 4.655, 18.172], [3.364, 9.22, 19.422], [6.62, 7.648, 23.578], [3.422, 5.85, 19.463], [6.107, 0.428, 18.079], [7.767, 9.402, 23.149], [1.036, 4.016, 16.864], [7.765, 1.114, 19.025], [10.371, 2.46, 17.837], [2.516, 5.9, 23.149], [6.294, 9.4, 21.763], [2.515, 2.402, 23.157], [9.054, 4.152, 23.526], [10.276, 0.642, 19.874], [1.362, 0.65, 23.581], [2.813, 8.651, 13.77], [5.024, 3.84, 14.341], [2.415, 0.691, 19.486], [2.584, 4.067, 18.866], [9.054, 0.65, 23.527], [9.858, 7.738, 19.801], [5.062, 4.073, 19.813], [9.33, 5.782, 19.263], [6.611, 0.65, 23.578], [2.111, 2.002, 16.867], [3.804, 0.653, 23.525], [1.366, 4.154, 23.584], [10.432, 7.653, 22.05], [9.146, 2.482, 19.431], [3.975, 2.636, 15.973], [10.43, 4.15, 22.058], [7.008, 5.594, 16.227], [9.021, 5.903, 21.566], [9.058, 7.654, 23.519], [3.774, 5.898, 21.566], [2.515, 9.405, 23.147], [3.771, 2.405, 21.571], [5.179, 4.147, 22.057], [5.876, 3.395, 16.714], [6.295, 5.896, 21.767], [5.987, 7.73, 18.228], [4.844, 7.681, 19.992], [10.259, 4.149, 20.054], [7.17, 9.207, 18.906], [2.813, 7.525, 14.562], [3.653, 1.188, 13.803], [0.038, 4.461, 15.212], [3.257, 4.415, 13.505], [9.217, 10.283, 15.308], [0.081, 5.523, 17.794], [2.367, 7.492, 19.396], [8.477, 4.726, 14.044], [2.022, 9.451, 17.547], [0.496, 8.851, 15.816], [9.976, 9.663, 16.213], [9.881, 9.974, 17.578], [1.713, 8.656, 16.451], [4.328, 0.961, 14.964], [2.746, 4.253, 15.795], [6.938, 3.923, 14.95], [8.019, 2.292, 15.199], [6.947, 6.869, 15.661], [0.594, 2.006, 12.02], [9.745, 5.081, 14.298]]}, "structure_after_r2SCAN": {"cell_angstrom": [10.5, 10.5, 29.0], "elements": "O O O O Si O Si O O O O O Si O O Si Si Si O Si Si O O O Si O Si O O Si O O O Si O O O O O Si Si O O Si O O O O O Si Si O O O O O O Si Si O Si O O O Si Si O O Si O O Si O Hf Hf O O O O O O O O O O O O Hf O O Hf Hf O O O Hf Hf O O Hf O Hf Hf O Hf Hf Hf Hf O O Hf O Hf O O O O O O O O O O Hf O O O O Hf Hf Hf Hf O O O O Hf O Hf O O Hf O O O B B O Zr O O O O O O B O B O O Zr O B O B", "tags": "010011110010000101000110111100010010000011101100100010111111000110101101212112222211122112221222111211121121112222121111211121222112122222212111111111111111111111111", "positions_angstrom": [[7.958, 3.794, 7.777], [6.11, 8.422, 10.117], [5.118, 6.359, 5.477], [9.864, 5.05, 6.226], [2.994, 9.526, 9.825], [0.571, 3.145, 9.73], [4.516, 4.414, 10.237], [8.12, 8.549, 12.158], [9.252, 0.925, 7.928], [0.346, 1.408, 5.795], [6.464, 6.516, 11.806], [6.62, 9.999, 7.791], [1.799, 3.466, 8.739], [5.679, 4.941, 7.566], [5.818, 0.955, 5.618], [4.08, 9.316, 12.59], [1.825, 1.175, 6.473], [6.829, 7.767, 12.75], [1.164, 7.209, 6.684], [4.845, 2.131, 6.168], [5.746, 4.946, 5.933], [5.961, 3.697, 9.816], [7.937, 0.255, 13.379], [1.703, 10.051, 6.478], [0.415, 3.49, 11.279], [3.592, 6.533, 13.986], [10.482, 5.79, 11.826], [9.571, 4.37, 11.719], [5.318, 7.782, 7.806], [0.31, 5.913, 7.258], [3.46, 8.271, 6.132], [4.158, 4.304, 11.784], [8.858, 8.914, 8.957], [5.643, 9.071, 8.74], [7.27, 6.855, 14.035], [2.117, 8.838, 8.557], [7.311, 4.863, 5.468], [4.976, 3.59, 5.416], [1.847, 2.175, 7.761], [2.095, 8.552, 6.958], [9.047, 7.325, 9.459], [3.4, 2.475, 13.966], [8.225, 0.271, 10.631], [9.296, 1.217, 6.299], [4.03, 0.442, 12.723], [3.256, 3.8, 9.373], [4.357, 10.012, 9.058], [9.771, 6.56, 8.283], [7.626, 6.528, 9.506], [6.4, 3.652, 8.25], [5.002, 7.804, 6.206], [8.697, 2.614, 5.722], [9.972, 6.942, 10.801], [8.28, 0.032, 5.749], [10.599, 0.344, 9.759], [10.289, 10.129, 12.169], [4.855, 5.99, 9.869], [9.126, -0.002, 9.259], [8.643, 10.091, 12.092], [3.558, 8.7, 11.144], [6.719, 10.214, 6.153], [3.318, 1.574, 5.895], [5.481, 2.404, 7.678], [1.37, 4.842, 11.539], [0.742, 0.553, 11.205], [8.514, 4.124, 6.28], [2.243, 0.188, 10.7], [6.064, 8.851, 5.529], [8.391, 1.04, 14.778], [10.798, 6.303, 13.328], [1.253, 4.799, 7.99], [6.205, 6.785, 10.238], [6.978, 2.705, 21.506], [9.677, 9.839, 19.191], [8.443, 2.703, 22.899], [5.572, 8.746, 12.941], [5.545, 2.304, 17.703], [1.725, 6.206, 21.509], [1.726, 9.71, 21.506], [1.728, 2.709, 21.516], [9.701, 9.719, 21.308], [4.49, 7.959, 23.265], [8.676, 4.242, 18.572], [7.557, 0.811, 16.148], [5.377, 6.322, 17.73], [7.296, 4.451, 23.328], [4.453, 9.72, 21.31], [1.767, 1.04, 17.903], [7.167, 8.337, 15.921], [4.488, 4.457, 23.276], [5.866, 7.954, 21.8], [8.448, 6.202, 22.898], [8.01, 6.63, 18.574], [2.051, 7.958, 23.318], [9.704, 2.706, 21.317], [5.86, 0.956, 21.798], [4.283, 2.676, 19.164], [5.433, 9.68, 17.718], [2.92, 7.867, 15.887], [11.11, 0.958, 21.801], [5.642, 0.933, 19.74], [6.919, 4.896, 17.916], [4.104, 9.548, 19.21], [7.301, 7.953, 23.324], [4.106, 6.215, 19.259], [6.846, 0.703, 17.989], [8.448, 9.707, 22.895], [1.896, 4.3, 16.875], [8.495, 1.281, 19.031], [11.089, 2.741, 17.563], [3.198, 6.206, 22.895], [6.975, 9.705, 21.51], [3.196, 2.707, 22.903], [9.735, 4.457, 23.272], [11.011, 0.955, 19.633], [2.044, 0.956, 23.327], [3.089, 8.823, 13.764], [5.554, 4.122, 14.169], [3.114, 0.95, 19.371], [3.158, 4.478, 18.728], [9.735, 0.955, 23.273], [10.514, 8.017, 19.532], [5.68, 4.405, 19.583], [9.968, 6.082, 19.003], [7.292, 0.956, 23.324], [3.099, 2.356, 17.156], [4.486, 0.958, 23.272], [2.047, 4.46, 23.33], [11.113, 7.958, 21.796], [9.839, 2.785, 19.178], [4.892, 2.846, 15.78], [11.112, 4.455, 21.804], [7.456, 5.988, 16.144], [9.702, 6.208, 21.312], [9.74, 7.96, 23.265], [4.455, 6.203, 21.312], [3.197, 9.71, 22.893], [4.453, 2.71, 21.318], [5.86, 4.452, 21.803], [6.822, 3.667, 16.328], [6.977, 6.201, 21.513], [6.642, 7.98, 17.852], [5.572, 7.996, 19.71], [10.914, 4.442, 19.793], [7.91, 9.394, 18.526], [3.196, 7.692, 14.528], [4.151, 1.308, 13.797], [1.379, 4.766, 14.845], [3.543, 4.578, 13.658], [9.907, 10.932, 15.092], [0.747, 5.783, 17.538], [3.053, 7.851, 19.22], [9.516, 5.04, 14.815], [2.657, 9.77, 17.353], [1.12, 9.362, 15.583], [10.606, 10.193, 15.967], [10.494, 10.368, 17.356], [2.245, 8.981, 16.291], [5.062, 1.11, 14.814], [3.651, 4.461, 15.885], [7.572, 4.413, 14.609], [8.345, 2.605, 14.314], [7.322, 7.129, 15.389], [0.683, 2.036, 11.944], [10.732, 5.353, 14.367]]}, "run_times": ["melt and quench of 2 cells with the learned potential PET-MAD, 64 runs (165 atoms): 2,003 to 8,393 s each on 4 vCPUs (AMD EPYC, Intel Xeon).", "r²SCAN relaxation, 128 runs (165 atoms): 113 to 844 s each on 16 vCPUs (AMD EPYC, Intel Xeon).", "HSE06 single point, 4 runs (165 atoms): 447 to 680 s each on 16 vCPUs (AMD EPYC, Intel Xeon)."]}